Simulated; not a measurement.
{"formula": "TaVO5", "space_group": "P2_1/c", "property": "point defect", "of": {"defect": "Ta vacancy", "site": ["Ta", "4e", 0.4413, 0.7486, 0.7991]}, "method": {"name": "r²SCAN supercell at one k-point, searched from several starting structures in PBEsol, corrected for its size, and set against HSE06's band edges", "program": "VASP 6.6.1, with our DFT code for the band edges and the permittivity, and pydefect 0.10.1 for the correction", "known_error": "This sort of defect wasn't checked systematically, but donors' levels deeper than 0.1 eV were 0.4 eV from measured ones on average, and anion vacancies' 0.6 eV; formation energies were 0.5 eV off for Schottky and Frenkel pairs, nearly all in halides, and a like calculation of neutral oxygen vacancies was 0.8 eV off."}, "notes": ["O₂ is taken as no richer than at 1000 K and 1 bar, and all else is at 0 K.", "Each charge's spin was chosen at a k-point that splits degenerate levels, and in PBEsol unless another came close there, so a higher one may be the true one. Only the nearest neighbours are listed, so longer bonds may be left out. In such a compound of Ta and V, HSE06's gap may be too wide as well as too narrow, and the levels' depths err with it. The edges' error also passes into the formation energies of charged states, and of those with a shallow or localised carrier.", "The remaining notes are on the crystal's structure and ground state.", "In our tests on thirteen oxides of pentavalent V, the gap in r²SCAN was from 13% narrower than the measured one to 30% wider, and more often wider."], "caution": "Some of these results are doubtful; see the notes after them.", "values": {"host_band_gap_eV": 3.6, "stable_charges": [3, -1, -5], "further_charges_may_be_stable": true, "transition_levels": [{"charges": "+3/-1", "above_valence_band_eV": 1.48, "below_conduction_band_eV": 2.12}, {"charges": "-1/-5", "above_valence_band_eV": 2.36, "below_conduction_band_eV": 1.24}], "formation_energy_with_fermi_level_at_valence_band_top_eV": {"+3": 3.22, "+2": 4.97, "0": 7.81, "-1": 9.14, "-2": 11.96, "-3": 14.34, "-4": 16.65, "-5": 18.59}, "formation_energy_with_fermi_level_in_mid_gap_eV": 7.34, "growth_for_these_energies": {"favours_the_defect": "most", "chemical_potentials_from_elements_at_0_K_eV": {"Ta": -8.41}, "in_equilibrium_with": ["O₂ gas at 1000 K and 1 bar", "solid V₂O₅ from our own calculations"]}, "opposite_growth": {"chemical_potentials_from_elements_at_0_K_eV": {"Ta": -5.55}, "in_equilibrium_with": ["solid Ta₉VO₂₅ from the Materials Project", "solid V₆O₁₁ from the Materials Project"], "adds_to_formation_energy_eV": 2.86}, "unpaired_electrons": {"+3": 2, "-1": 2, "-5": 0}, "capture_of_a_carrier": {"charge_before": 3, "captures": "electron", "zero_phonon_line_eV": 1.85, "relaxation_energy_eV": 1.44, "mean_phonon_energy_meV": null, "huang_rhys_factor": null, "classical_barrier_to_nonradiative_capture_eV": null, "emission_peak_if_radiative_eV": null, "emission_width_at_300_K_eV": null}}, "structure": {"cell": {"a": 13.778, "b": 5.53, "c": 13.901, "beta": 120.34}, "sites": [["Ta", "4e", 0.0587, 0.2472, 0.3578], ["Ta", "4e", 0.4413, 0.7486, 0.7991], ["V", "4e", 0.1544, 0.7406, 0.562], ["V", "4e", 0.3457, 0.2424, 0.9076], ["O", "4e", 0.0054, 0.5197, 0.2604], ["O", "4e", 0.0768, 0.7452, 0.1268], ["O", "4e", 0.1194, 0.5251, 0.9724], ["O", "4e", 0.128, 0.0237, 0.9925], ["O", "4e", 0.2045, 0.248, 0.3654], ["O", "4e", 0.2953, 0.7425, 0.1611], ["O", "4e", 0.3749, 0.522, 0.3669], ["O", "4e", 0.378, 0.0234, 0.3509], ["O", "4e", 0.423, 0.2371, 0.5499], ["O", "4e", 0.4971, 0.0192, 0.757]], "relaxed_in": "r²SCAN", "starting_structure": "a calculated one from the Materials Project"}, "ground_state": {"method": "r²SCAN", "program": "our DFT code", "energy_above_hull_meV_per_atom": 0, "magnetic_order": "none"}, "notes_on_the_results": {"notes": ["Charges from +3 to −5 were calculated, in a supercell of 112 atoms whose images lie 11.1 Å apart. There, at one mean-value k-point, away from Γ, VASP relaxed 91 defect structures with PBEsol, and then, with r²SCAN, the best at each charge that the defect held. A relaxation stops, often at its first step in the second functional, once it is predicted to gain under 4 meV more in the first or 8 meV in the second, and that gain is counted. One that runs out of steps may have up to 50 meV left. The size correction (after Kumagai and Oba) uses a static permittivity of 25 to 44 by axis. Of two sites it is on the one that is lowest at a charge of −5, by 0.01 eV in PBEsol. Its other charges were started only there, and on another site its levels may differ.", "Aligned by the mean electrostatic potential, HSE06's valence-band top lies 0.67 eV below r²SCAN's, and its conduction-band bottom 0.35 eV above r²SCAN's, whose gap is 2.58 eV with the supercell's settings. These values leave out spin–orbit coupling, which hardly changes the ground state's gap. Unless it is said below, a deep level stays put while those edges move, so its depth changes by that edge's shift.", "The level (+3/−1) takes more than one electron at once (negative U), and there the charge +2 lies 0.27 eV higher, +1 lies 1.11 eV higher and 0 lies 0.15 eV higher. The level (−1/−5) takes more than one electron at once (negative U), and there the charge −2 lies 0.45 eV higher, −3 lies 0.48 eV higher and −4 lies 0.43 eV higher.", "At a charge of −5, its 6 nearest O (at first 1.90 to 2.05 Å away) move by 0.1 to 0.3 Å outwards. At a charge of −1, with two unpaired electrons and 96% of the atoms' spin on two O, one O atom nearby moves 1.5 Å, and then has 1 O at 1.22 Å. At a charge of +3, with two unpaired electrons and 94% of the atoms' spin on two O, one O atom nearby moves 1.8 Å, and then has 1 O at 1.22 Å, while 3 other O atoms move 1.0 to 1.1 Å, and 6 atoms have between them formed 3 O–O bonds of 1.22 to 1.41 Å.", "At a charge of −3 it or the atoms near it can rearrange, but the best such structure that was found misses being stable by 0.48 eV where it comes nearest: one O atom nearby moves 1.0 Å, and then has 1 O at 1.40 Å, while one other O atom moves 0.7 Å.", "At a charge of +3 the defect can capture an electron from the conduction-band bottom, which frees 1.85 eV. The atoms then rearrange, by 23.5 amu^½ Å in mass-weighted distance, and give 1.44 eV to phonons, so the emission peaks at 0.41 eV. Of that relaxation, 0.19 eV is the correction for the cell's size, mostly for the ions' polarisation beyond it. The motion and its forces are only those within the cell. An atom moves by 1.5 Å or more, so that distance is too long if a like site lies nearer. By the forces that set off that motion, the phonons' mean energy is 36 meV, and so the Huang–Rhys factor is 40. That makes the band 0.54 eV wide at half its height in the cold, and 0.69 eV at 300 K. The two states' parabolas cross 0.03 eV up, which is the classical barrier to capture without light. Any error in HSE06's gap passes into these energies. This capture is at the level (+3/+2), 1.75 eV above the valence-band top and 1.85 eV below the conduction-band bottom. That isn't among the levels above, since the state at a charge of +2 misses being stable by 0.27 eV where it comes nearest. In that state, with one unpaired electron and 88% of the atoms' spin on two O, one O atom nearby moves 3.3 Å, into the empty site, and then has 2 O at 1.42 Å, while one other O atom moves 2.9 Å, and 5 atoms have between them formed 3 O–O bonds of 1.33 to 1.43 Å. One pair of parabolas doesn't describe so long a move, so the phonons' energy, the Huang–Rhys factor and the barrier can't be trusted. By these energies so much of what the capture frees goes to phonons that it would hardly give light, so its peak and width are only for information. The electron is taken from its band's edge, though by this method it first traps itself in this crystal, by 0.20 eV, which would lower the zero-phonon line by as much. In our tests in GaN, this method's emission peaks were 0.15 to 0.9 eV too low.", "At a charge of +1, 0 and −1 at least one starting structure didn't settle, or rearranged the whole cell, and is left out. At a charge of −3 or above, the vacancy's holes can bond the anions around it in many ways. So further starting structures brought those anions together, or moved one towards the empty site. The most promising new structures, if any, were also relaxed in r²SCAN, and count where it finds them clearly lower. A still lower one isn't ruled out. At a charge of −5 the correction for the cell's size is 1.5 eV. It takes the charge as a point, and hasn't been tested here at so high a charge, so what rests on that state is less sure than usual.", "With the Fermi level at the valence-band top, V on Ta's site and a distant vacancy of V together cost 4.1 eV less, so there this vacancy may turn into such a pair.", "With the Fermi level at the valence-band top, the formation energy is 7.29 eV at a charge of +1. By these runs that charge is never stable."]}, "run_times": {"this_property": ["Our DFT code, HSE06 single point (56 atoms, 8 k-points): 3.6 min on 32 vCPUs (AMD EPYC).", "Our DFT code, r²SCAN single point with band energies (56 atoms, 30 k-points, bands at 4 k-points): 22 s on 16 vCPUs (AMD EPYC).", "Our DFT code, r²SCAN DFPT Γ-point phonons, permittivity and Born charges with their ground state (56 atoms, 16 k-points, further k-points of its own for the field's response): 8.1 min on 16 vCPUs (AMD EPYC).", "pydefect, finite-size charge corrections, 107 runs: 2 to 4 s each on 4 vCPUs, summing to 4.4 min.", "Its runs, timed or not, include those on the perfect crystal, and any on an element, but not those behind its hull of competing phases."]}}